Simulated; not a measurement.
{"molecule": "Ru(acac)(cod)", "what": "The cross section and rate for the ionisation of (acetylacetonato)(1,5-cyclooctadiene)ruthenium by electrons, with its polarisability, in the gas", "formula": "C13H19O2Ru", "ligands": {"acac": "acetylacetonato", "cod": "1,5-cyclooctadiene"}, "about": "Each species is calculated as one molecule in vacuum, in its lowest form found. Molecules are chosen to fill series, and some have never been made.", "series": ["The ions of M(acac)(cod), in the gas", "The ions of Ru(acac)ₙ(cod), in the gas"], "method": {"structure": "The lowest form found of the neutral, a doublet, from starts that the learned potential OrbMol-v2 proposed. It was relaxed in ωB97X-D3(BJ), in PySCF.", "cross_section": "The binary-encounter-Bethe (BEB) model of Kim and Rudd (Phys. Rev. A 50, 3954), a formula with no fitted constant, on the binding and kinetic energies of Hartree–Fock orbitals from PySCF 2.15.1. Those are in def2-TZVP. The level with the largest share (96%) of the orbital that ωB97X-D3(BJ)'s ion lacks is moved to ωB97M-V's vertical ionisation energy, as is any that lies above that, and the others keep Hartree–Fock's energies, which are often too deep. The rates depend strongly on those levels, so they're rougher than the peak. It's the total over all the ions that a collision gives, but leaves out excitation followed by autoionisation. Orbitals of like energies are listed together. Atoms beyond Ne have that basis uncontracted, and SBKJC core potentials, after Huo and Kim (Chem. Phys. Lett. 319, 576). Ionisation from those cores is left out.", "on_G₀W₀'s_levels": "The same sum, on ωB97X-D3(BJ)'s orbitals in that basis, with their binding energies from PySCF's G₀W₀ (density-fitted, by analytic continuation), and with no level moved. Each estimates a band of the photoelectron spectrum, without spin–orbit coupling, though beyond about 20 eV a real band often breaks up into satellites. Levels that DFT puts deeper than 40 eV only keep DFT's energies, and are marked so. A level's make-up is Löwdin's, in the free atoms' orbitals. Each spin has levels of its own, which only roughly stand for the ion's multiplets.", "dipole_and_polarisability": "ωB97M-V without its VV10 term, in PySCF, with all electrons in x2c-TZVPPall and diffuse functions. The polarisability is the electronic part alone, from the dipole in small static fields."}, "checks_against_measurements": ["On 1 measured peak cross section of a transition metal's compound, BEB on Hartree–Fock's levels is off by 0.30 Å² (2.0%), but that is too few to judge. BEB on G₀W₀'s levels is off by 9.7%.", "The rates, and the cross sections away from the peak, aren't checked.", "On 23 measured first photoelectron bands of transition metals' compounds (mostly closed shells), G₀W₀ is off by a mean of 0.25 eV (2.6%) and at most 0.7 eV, which passes the limit of 5% that was set beforehand. Their deeper levels aren't checked.", "On 16 measured polarisabilities (of hydrides, halides, three metallocenes and OsO4), ωB97M-V is off by a mean of 0.31 Å³ (3.6%), which passes the limit of 6% that was set beforehand, as do its trends. It had no case like this one, so this counts as unchecked."], "vertical_ionisation_energy_eV": {"ωB97M-V": 6.79, "PBE0-D3(BJ)": 6.61, "r²SCAN-D4": 6.5, "B2GP-PLYP-D3(BJ)": 6.86}, "Hartree–Fock_orbitals_[binding_eV,kinetic_eV,electrons]": [[8.5, 47.3, 1], [8.7, 42.1, 1], [9.1, 58.0, 1], [9.2, 70.2, 1, "moved to the ionisation energy"], [9.4, 45.7, 1], [9.8, 38.9, 3], [10.0, 35.0, 1], [10.0, 64.0, 2], [10.2, 55.3, 1], [10.5, 67.1, 1], [11.6, 53.8, 2], [12.2, 35.5, 4], [12.7, 54.2, 2], [13.1, 35.2, 2], [13.2, 30.4, 2], [13.6, 47.0, 2], [13.8, 34.3, 4], [14.1, 39.1, 2], [14.7, 33.2, 2], [14.8, 40.2, 2], [15.2, 29.8, 2], [15.4, 37.3, 2], [15.7, 27.6, 4], [16.0, 30.1, 2], [16.0, 45.8, 2], [16.5, 30.9, 4], [16.9, 26.6, 2], [17.7, 34.4, 2], [18.2, 30.4, 2], [18.4, 48.3, 2], [18.9, 30.0, 2], [19.7, 52.4, 2], [20.3, 35.2, 2], [21.7, 46.7, 2], [21.9, 36.6, 2], [24.4, 37.1, 2], [25.2, 38.4, 2], [25.8, 37.6, 2], [27.3, 39.9, 2], [28.2, 38.0, 4], [28.6, 44.5, 2], [30.2, 35.3, 2], [37.1, 70.2, 4], [56.8, 60.4, 1], [58.2, 59.5, 2], [60.2, 59.7, 3], [85.3, 37.2, 1], [87.3, 37.1, 1], [305.7, 435.9, 26], [558.7, 794.4, 4]], "BEB_cross_section_Å²": {"8 eV": 0.112, "10 eV": 0.636, "12 eV": 2.18, "15 eV": 5.56, "20 eV": 13.3, "30 eV": 25.4, "50 eV": 35.9, "70 eV": 38.5, "100 eV": 38.0, "200 eV": 30.7, "500 eV": 18.3, "1000 eV": 11.1}, "its_peak": {"eV": 78, "Å²": 38.7}, "BEB_rate_coefficient_for_Maxwellian_electrons_m³_per_s": {"kT = 2 eV": {"value": 1.2e-15, "with_the_methods'_highest_and_lowest_ionisation_energies": [1.2e-15, 1.3e-15]}, "kT = 3 eV": {"value": 8.5e-15, "with_the_methods'_highest_and_lowest_ionisation_energies": [8.4e-15, 8.7e-15]}, "kT = 5 eV": {"value": 5.1e-14, "with_the_methods'_highest_and_lowest_ionisation_energies": [5.1e-14, 5.1e-14]}, "kT = 10 eV": {"value": 2.6e-13, "with_the_methods'_highest_and_lowest_ionisation_energies": [2.6e-13, 2.6e-13]}}, "on_G₀W₀'s_levels": {"G₀W₀_levels_[binding_eV,kinetic_eV,electrons,make-up]": [[6.9, 69.4, 1, "84% Ru 4d"], [7.4, 70.4, 1, "80% Ru 4d"], [7.8, 57.5, 1, "70% Ru 4d, 23% C 2p"], [7.9, 51.0, 1, "44% C 2p, 26% O 2p"], [8.0, 64.7, 1, "80% Ru 4d"], [8.1, 49.2, 1, "48% C 2p, 30% O 2p"], [8.3, 58.7, 1, "70% Ru 4d, 21% C 2p"], [8.8, 47.5, 2, "52% C 2p, 23% Ru 4d"], [8.9, 51.1, 1, "53% Ru 4d, 37% C 2p"], [9.0, 47.5, 1, "58% C 2p, 27% O 2p"], [9.2, 36.7, 2, "80% C 2p"], [10.3, 50.5, 2, "44% C 2p, 31% O 2p"], [10.9, 46.6, 2, "45% C 2p, 31% O 2p"], [10.9, 55.6, 1, "52% O 2p, 25% C 2p"], [11.2, 36.6, 3, "71% C 2p, 24% H 1s"], [12.0, 37.4, 2, "66% C 2p, 20% H 1s"], [12.2, 47.4, 2, "51% O 2p, 30% C 2p"], [12.3, 31.1, 2, "57% C 2p, 40% H 1s"], [12.5, 34.8, 4, "70% C 2p, 21% H 1s"], [12.9, 38.9, 2, "43% C 2p, 32% O 2p"], [13.4, 43.0, 2, "59% C 2p"], [13.5, 35.1, 2, "56% C 2p, 31% H 1s"], [13.9, 36.7, 2, "74% C 2p"], [14.2, 30.4, 4, "62% C 2p, 30% H 1s"], [14.2, 44.8, 2, "53% C 2p, 31% O 2p"], [14.6, 29.4, 4, "62% C 2p, 25% H 1s"], [15.0, 30.7, 4, "66% C 2p"], [15.3, 27.6, 2, "65% C 2p, 24% H 1s"], [15.9, 34.6, 2, "58% C 2p"], [16.3, 31.2, 2, "50% C 2p, 26% H 1s"], [16.3, 48.3, 2, "39% C 2p, 39% O 2p"], [16.9, 29.0, 2, "52% C 2p, 28% H 1s"], [17.3, 51.7, 2, "38% O 2p, 23% C 2p"], [17.8, 35.9, 2, "45% C 2p, 28% C 2s"], [19.1, 47.2, 2, "39% C 2p, 27% C 2s"], [19.2, 37.4, 2, "40% C 2p, 31% C 2s"], [21.1, 38.0, 2, "45% C 2s, 31% C 2p"], [21.7, 39.1, 2, "45% C 2s, 34% C 2p"], [22.4, 38.6, 2, "44% C 2s, 30% C 2p"], [23.9, 39.6, 6, "58% C 2s"], [24.4, 45.4, 2, "54% C 2s, 22% C 2p"], [25.6, 35.8, 2, "67% C 2s"], [31.1, 70.7, 4, "57% O 2s"], [52.0, 60.1, 4, "98% Ru 4p", "DFT's"], [52.9, 60.2, 2, "98% Ru 4p", "DFT's"], [75.8, 37.5, 2, "96% Ru 4s", "DFT's"], [279.7, 435.5, 26, "99% C 1s", "DFT's"], [522.7, 793.8, 4, "100% O 1s", "DFT's"]], "BEB_cross_section_Å²": {"8 eV": 0.165, "10 eV": 1.66, "12 eV": 3.96, "15 eV": 8.97, "20 eV": 18.8, "30 eV": 32.7, "50 eV": 43.9, "70 eV": 46.2, "100 eV": 44.9, "200 eV": 35.7, "500 eV": 21.0, "1000 eV": 12.7}, "its_peak": {"eV": 73, "Å²": 46.2}, "BEB_rate_coefficient_for_Maxwellian_electrons_m³_per_s": {"kT = 2 eV": 2.2e-15, "kT = 3 eV": 1.4e-14, "kT = 5 eV": 7.4e-14, "kT = 10 eV": 3.4e-13}, "agreement": "Its first level, at 6.89 eV, is 2% above ωB97M-V's vertical ionisation energy. Its peak is 19% above that on Hartree–Fock's levels, and its rate at kT = 3 eV is 62% above theirs."}, "in_ωB97M-V": {"dipole_moment_D": 1.29, "mean_polarisability_Å³": 29.2}, "atoms_in_ωB97X-D3(BJ)_Å": "Ru 0.000 0.000 0.000; C -2.322 3.424 1.384; C -2.028 2.042 0.845; O -0.792 1.773 0.719; C -3.102 1.185 0.539; C -2.997 -0.122 0.029; C -4.260 -0.909 -0.239; O -1.918 -0.738 -0.245; H -3.398 3.622 1.480; H -1.871 4.172 0.713; H -1.839 3.535 2.367; H -4.107 1.570 0.713; H -5.171 -0.346 0.005; H -4.234 -1.838 0.350; H -4.282 -1.198 -1.301; C 2.482 -0.782 1.491; C 2.199 -2.022 0.621; C 0.844 -1.926 -0.077; C 0.677 -1.416 -1.386; C 1.805 -0.854 -2.239; C 2.669 0.164 -1.471; C 1.864 0.892 -0.396; C 1.805 0.468 0.953; H 3.571 -0.620 1.604; H 2.095 -0.958 2.508; H 2.222 -2.926 1.250; H 2.992 -2.162 -0.129; H 0.078 -2.633 0.267; H -0.192 -1.782 -1.948; H 2.428 -1.670 -2.650; H 1.346 -0.356 -3.108; H 3.538 -0.330 -1.010; H 3.085 0.901 -2.175; H 1.685 1.960 -0.574; H 1.600 1.245 1.702", "run_times": ["ωB97X-D3(BJ) relaxations of a neutral species, with its vibrations, and its single points in four functionals and with spin–orbit coupling, and its ions at that structure, its Hartree–Fock orbitals and its dipole in small fields, in PySCF (35 atoms): 3,700 s on 32 vCPUs (Intel Xeon).", "ωB97X-D3(BJ) single points of a neutral and its cation, with the neutral's Hartree–Fock orbitals and G0W0 levels, in PySCF (35 atoms): 2,104 s on 32 vCPUs (Intel Xeon)."]}